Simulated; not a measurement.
{"formula": "Ba3NiNb2O9", "space_group": "P-3m1", "property": "phonon spectrum", "method": {"name": "harmonic phonons by finite displacements in r²SCAN+U", "program": "The DFT code for the forces and phonopy 4.13 for the interpolation, with our own scripts for the force constants and sums", "known_error": "In our tests of r²SCAN on magnetic insulators, mostly with a U, the highest optical frequency at Γ, without any longitudinal shift, was typically 1% from the measured one and at worst 35% (17 crystals), and the entropy, which lacks the spins' part, up to 22% too low (4)."}, "notes": ["The force constants are from frozen waves at 6 distinct wavevectors, on a superlattice that is at least 11 Å across.", "Its magnetic state has less symmetry than its space group, as has any distortion that comes with it, which can split modes, and where it makes two kinds of one named point, the softer is listed.", "The LO–TO splitting is from Born charges and ε∞ found by perturbation theory with PBEsol+U, on the crystal as relaxed in PBEsol+U, with a U of 6.2 eV on Ni, so the longitudinal modes and the highest frequency are less sure than the rest.", "The optical frequencies at Γ are without the shift of the longitudinal modes.", "The sums over the modes are given whether or not the crystal survives to each temperature, and leave out anharmonicity, thermal expansion and the spins' part.", "An instability between the calculated wavevectors could be missed, as could a weak one to a uniform strain.", "The Debye temperature is that of a Debye spectrum with the same mean frequency, and can lie far from the usual one, which rests on the sound waves.", "The dispersion's lines are in the reciprocal axes of the conventional cell, and run from Γ up to the wave that doubles the primitive cell. A point with * is interpolated, which is least sure for the lowest branches, and can make a real mode imaginary. At ζ = 0 the longitudinal modes have their shift for that direction. The moments make some equivalent directions unlike. Each line is only one of those, and its indices don't say which.", "The remaining notes are on the crystal's structure and ground state.", "In our tests on oxides of divalent Mn or Ni, the gap in r²SCAN with a U was mostly too narrow, by up to 1.8 eV.", "r²SCAN+U can choose the wrong magnetic order, or give one to a crystal that really has none."], "values": {"has_imaginary_modes": false, "highest_frequency_cm-1": 798, "optical_frequencies_at_gamma_cm-1": [99, 102, 102, 105, 113, 113, 140, 140, 140, 161, 161, 175, 177, 177, 186, 214, 214, 218, 235, 235, 267, 270, 272, 273, 296, 296, 306, 382, 382, 405, 405, 428, 433, 485, 485, 539, 560, 560, 596, 596, 781, 786], "highest_longitudinal_frequency_at_gamma_cm-1": 787, "frequencies_at_zone_boundary_cm-1": {"A": [62, 62, 78, 78, 96, 119, 120, 120, 125, 133, 133, 136, 152, 152, 162, 162, 166, 175, 208, 208, 233, 245, 245, 252, 284, 301, 301, 306, 306, 359, 360, 411, 412, 412, 431, 453, 477, 477, 563, 563, 598, 598, 707, 760, 798], "M": [83, 84, 84, 96, 97, 97, 98, 102, 118, 155, 160, 166, 167, 180, 184, 196, 197, 218, 223, 227, 231, 239, 273, 275, 280, 298, 330, 334, 347, 353, 369, 375, 387, 437, 443, 451, 467, 479, 502, 569, 594, 608, 740, 760, 771], "L": [87, 90, 90, 94, 98, 101, 101, 107, 141, 142, 148, 174, 178, 181, 182, 199, 205, 217, 217, 223, 238, 261, 263, 266, 273, 301, 305, 326, 341, 344, 371, 373, 385, 439, 442, 443, 473, 474, 517, 561, 597, 619, 715, 766, 773]}, "dispersion_cm-1": {"(ζ, 0, 0)": {"ζ = 0": [0, 0, 0, 99, 102, 102, 105, 113, 113, 140, 141, 147, 161, 173, 175, 177, 177, 186, 214, 218, 234, 235, 267, 268, 270, 273, 296, 296, 306, 382, 382, 405, 405, 422, 428, 433, 485, 520, 539, 560, 560, 596, 703, 781, 786], "ζ = 1/4*": [54, 55, 92, 94, 99, 101, 104, 110, 110, 146, 147, 157, 161, 177, 187, 191, 192, 205, 213, 218, 220, 249, 263, 270, 279, 285, 290, 315, 329, 369, 376, 397, 398, 430, 435, 441, 476, 499, 515, 564, 590, 596, 719, 774, 778], "ζ = 1/2": [83, 84, 84, 96, 97, 97, 98, 102, 118, 155, 160, 166, 167, 180, 184, 196, 197, 218, 223, 227, 231, 239, 273, 275, 280, 298, 330, 334, 347, 353, 369, 375, 387, 437, 443, 451, 467, 479, 502, 569, 594, 608, 740, 760, 771]}, "(ζ, ζ, 0)": {"ζ = 0": [0, 0, 0, 99, 102, 102, 105, 113, 113, 140, 141, 147, 161, 173, 175, 177, 177, 186, 214, 218, 234, 235, 267, 268, 270, 273, 296, 296, 306, 382, 382, 405, 405, 422, 428, 433, 485, 520, 539, 560, 560, 596, 703, 781, 786], "ζ = 1/3*": [84, 88, 88, 88, 96, 96, 101, 110, 110, 153, 162, 162, 182, 184, 184, 207, 207, 213, 221, 226, 226, 272, 277, 277, 278, 320, 329, 329, 339, 339, 369, 375, 376, 443, 443, 450, 462, 493, 493, 574, 574, 613, 748, 763, 763], "ζ = 1/2": [83, 84, 84, 96, 97, 97, 98, 102, 118, 155, 160, 166, 167, 180, 184, 196, 197, 218, 223, 227, 231, 239, 273, 275, 280, 298, 330, 334, 347, 353, 369, 375, 387, 437, 443, 451, 467, 479, 502, 569, 594, 608, 740, 760, 771]}, "(0, 0, ζ)": {"ζ = 0": [0, 0, 0, 102, 102, 102, 105, 113, 113, 141, 141, 155, 161, 161, 175, 177, 177, 186, 214, 214, 235, 235, 244, 267, 270, 272, 273, 296, 296, 382, 382, 405, 405, 421, 433, 437, 485, 485, 560, 560, 596, 596, 684, 781, 787], "ζ = 1/4*": [38, 38, 73, 92, 92, 103, 114, 118, 118, 145, 145, 148, 148, 149, 153, 169, 169, 211, 211, 214, 217, 241, 241, 261, 279, 284, 284, 302, 302, 371, 371, 409, 409, 417, 427, 448, 481, 481, 562, 562, 597, 597, 694, 769, 794], "ζ = 1/2": [62, 62, 78, 78, 96, 119, 120, 120, 125, 133, 133, 136, 152, 152, 162, 162, 166, 175, 208, 208, 233, 245, 245, 252, 284, 301, 301, 306, 306, 359, 360, 411, 412, 412, 431, 453, 477, 477, 563, 563, 598, 598, 707, 760, 798]}}, "density_of_states": {"bin_width_cm-1": 40, "percent_of_modes": [0, 2, 16, 6, 12, 9, 9, 6, 6, 5, 4, 6, 3, 1, 5, 1, 0, 1, 2, 4]}, "mean_frequency_cm-1": 306, "mean_frequency_by_element_cm-1": {"Ba": 109, "Ni": 202, "Nb": 256, "O": 394}, "debye_temperature_of_the_mean_frequency_K": 587, "widest_gap_cm-1": 65, "branch_groups": [{"branches": 36, "range_cm-1": [0, 453], "kinetic_energy_percent": {"O": 51, "Ba": 25, "Nb": 15}}, {"branches": 6, "range_cm-1": [462, 619], "kinetic_energy_percent": {"O": 94}}, {"branches": 1, "range_cm-1": [684, 748], "kinetic_energy_percent": {"O": 91}}, {"branches": 2, "range_cm-1": [756, 798], "kinetic_energy_percent": {"O": 97}}], "zero_point_energy_meV_per_atom": 56.9, "vibrational_free_energy_meV_per_atom": {"50 K": 57, "100 K": 55, "200 K": 43, "298 K": 24, "600 K": -75, "1000 K": -261}, "vibrational_entropy_J_per_K_mol_atoms": {"50 K": 1.6, "100 K": 6.2, "200 K": 15.5, "298 K": 22.9, "600 K": 38.4, "1000 K": 50.7}, "isochoric_heat_capacity_J_per_K_mol_atoms": {"50 K": 3.8, "100 K": 9.8, "200 K": 17.0, "298 K": 20.3, "600 K": 23.5, "1000 K": 24.4}, "isochoric_specific_heat_at_298_K_J_per_g_K": 0.38, "mean_on_site_force_constant_N_per_m": {"Ba": 114, "Ni": 154, "Nb": 468, "O": 176}, "rms_displacement_along_one_axis_at_298_K_Å": {"Ba": 0.076, "Ni": 0.066, "Nb": 0.056, "O": 0.082}, "rms_displacement_along_one_axis_at_0_K_Å": {"Ba": 0.035, "Ni": 0.04, "Nb": 0.031, "O": 0.058}, "rms_displacement_by_axis_at_298_K_Å": {"Ba": {"c": 0.076, "perpendicular to c": 0.076}, "Ni": {"c": 0.067, "perpendicular to c": 0.066}, "Nb": {"c": 0.054, "perpendicular to c": 0.057}, "O": {"c": 0.082, "perpendicular to c": 0.082}}}, "structure": {"cell": {"a": 5.767, "c": 7.084}, "sites": [["Ba", "1a", 0, 0, 0], ["Ba", "2d", "1/3", "2/3", 0.3357], ["Ni", "1b", 0, 0, 0.5], ["Nb", "2d", "1/3", "2/3", 0.8214], ["O", "3e", 0.5, 0, 0], ["O", "6i", 0.1713, 0.8287, 0.6741]], "relaxed_in": "r²SCAN+U (U = 2.4 eV on Ni)", "starting_structure": "a calculated one from the Open Quantum Materials Database"}, "ground_state": {"method": "r²SCAN+U", "program": "dft", "energy_above_hull_meV_per_atom": 0, "magnetic_order": "antiferromagnetic"}, "notes_on_the_results": {"notes": ["The zone's boundary is listed only where a wave doubles the cell. The softest mode there has 65% of its kinetic energy on Ba, 25% on Nb and 10% on O, and moves the atoms mostly perpendicular to c. Ba moves furthest.", "The forces are those of its calculated antiferromagnetic order at 0 K."]}, "run_times": {"this_property": ["r²SCAN+U single point, 132 runs (spin-polarised): from 28 s (30 atoms, 64 k-points) to 1.9 min (60 atoms, 32 k-points) on 16 vCPUs (AMD EPYC), summing to 2.2 h.", "PBEsol+U single point (30 atoms, 24 k-points, spin-polarised): 20 s on 4 vCPUs (AMD EPYC).", "PBEsol+U single point (30 atoms, 96 k-points, spin-polarised): 19 s on 16 vCPUs (AMD EPYC).", "PBEsol+U relaxation (30 atoms, 24 k-points, spin-polarised, 6 steps): 14 s on 16 vCPUs (AMD EPYC).", "PBEsol+U single point with band energies, 2 runs (30 atoms, 96 k-points, spin-polarised): 23 s (bands at 27 k-points) and 63 s (bands at 72 k-points) on 16 vCPUs (AMD EPYC).", "PBEsol+U DFPT permittivity and Born charges with their ground state (30 atoms, 24 k-points, 48-point k-mesh for the field's response in a reduced basis, spin-polarised): 5.7 min on 16 vCPUs (AMD EPYC).", "phonopy, phonon spectrum and thermal properties from given force constants (15 atoms): 7 s on 4 vCPUs (AMD EPYC).", "phonopy, phonon density of states from given force constants (15 atoms): 4 s on 4 vCPUs (AMD EPYC).", "phonopy, phonon dispersion from given force constants (15 atoms): 2 s on 4 vCPUs (AMD EPYC).", "Together these used 37 vCPU-hours."]}}